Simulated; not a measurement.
{"formula": "RbNpF6", "space_group": "R-3", "property": "magnetic ground state among collinear orders", "method": {"name": "r²SCAN+U (U = 1 eV on Np)", "program": "dft", "known_error": "Our tests don't give its error for the magnetic order of a compound of Np or Pu, and it can choose the wrong order, or give one to a crystal that really has none."}, "notes": ["The moments are spins alone, and a site's is that within a sphere whose radius is about 0.4 of its atom's shortest bond.", "The values with spin–orbit coupling rest on a further run, with no atom moved and the spins started along c. All the others leave it out. A small change in an actinide's spin doesn't show that the coupling matters little.", "The moments on neptunium are the spins alone, without the orbital moment, which opposes the spin and is usually as large or larger. The real moments on neptunium, and their order, may be quite different, or they may vanish.", "With spin–orbit coupling a gap in r²SCAN+U is usually too narrow, so it needn't be nearer the real one than the gap without."], "caution": "Some of these results are doubtful; see the notes after them.", "structure": {"cell": {"a": 7.745, "c": 7.944}, "sites": [["Rb", "3a", 0, 0, 0], ["Np", "3b", 0, 0, 0.5], ["F", "18f", 0.051, 0.2343, 0.6572]], "relaxed_in": "r²SCAN+U (U = 1 eV on Np)", "starting_structure": "a calculated one from the Alexandria database"}, "values": {"magnetic_order": "ferromagnetic", "kind_of_order_is_decided_in_this_method": false, "net_moment_μB_per_formula_unit": 2.0, "magnetisation_T": 0.17, "site_moments_μB": {"Np": 1.78}, "with_spin_orbit": {"sizes_of_spin_moments_μB": {"Np": 1.66}, "net_spin_moment_μB_per_formula_unit": 1.88}, "without_it_on_the_same_k_points": {"sizes_of_spin_moments_μB": {"Np": 1.78}, "net_spin_moment_μB_per_formula_unit": 2.0}}, "ground_state": {"method": "r²SCAN+U", "program": "dft", "energy_above_hull_meV_per_atom": 0}, "notes_on_the_results": {"notes": ["The lowest orders that were compared lie within 1 meV per magnetic atom of each other, so in this method the crystal would order only below about 10 K, if at all, unless other pairs of spins couple more strongly.", "Learned potentials relaxed some other structures of this formula and put them higher, and DFT didn't calculate them, so one may still be lower.", "The magnetic order is undecided, since the lowest states are too close to rank with confidence. One of them has opposed spins and no net moment, and the values are for another.", "This is the lowest state found from nine collinear starts. With the full k-points, and relaxed only where that promised a gain, the best other state, in which the share of Np–Np pairs that are opposed is none at 5.12 Å, none at 5.14 Å and all at 5.32 Å, lies within 0.1 meV per Np of it.", "An order of the f orbitals strains the crystal by up to 2.6% and shifts atoms by up to 0.05 Å, which is averaged out in the structure that is given.", "The electrons with a U may settle in several states, and this is the lowest that a search found in this cell. The orbitals with a U have less symmetry than the starting structure, and the atoms were free to follow. An order of f orbitals can distort a crystal far more here than it really does. A run that starts from free atoms' orbitals, with high parallel spins, ends instead in a metal. That lies 63 meV per atom above the lowest state that a search of the orbitals finds, with both on a starting guess that a learned potential had relaxed and DFT hadn't."]}}